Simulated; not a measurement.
{"formula": "CuCrO2", "space_group": "P6_3/mmc", "property": "surface energy and band edges", "of": {"face": "(1 1 -2 0)", "termination": "CuCrO2, with CuCrO2 at 1.47 Å beneath it as cut"}, "method": {"name": "r²SCAN+U (U = 1 eV on Cr) on a slab, with HSE06 for the band edges that are marked so", "program": "dft", "known_error": "Magnets with a gap are untested, and on ten faces of other crystals ionisation energies were on average 0.8 eV too low in r²SCAN and 0.4 eV off in HSE06, and up to 1.7 and 1.1 too low. No slab in those tests had a U."}, "notes": ["The slab was started in the crystal's magnetic order, and no other was tried at the face.", "The band edges are the crystal's own, and leave out the face's states in the gap.", "The moments are sizes, for each element's outermost atoms, however deep those lie. Each is within a sphere whose radius is about 0.4 of its atom's shortest bond, so a change in that bond at the face changes the value by that alone.", "The cut breaks 13.6 Cr–O (1.99 Å) bonds per nm², for the two new faces together.", "With a U, the d or f electrons at a face may have several states, and no other was sought.", "The slab is bare and stoichiometric. A learned potential (PET-OMat) chose its cut and starting positions, from which r²SCAN+U relaxed it, with its middle held. A reconstruction may have been missed.", "The remaining notes are on the crystal's structure and ground state.", "In our tests on oxides, the gap in r²SCAN with a U missed measured ones by 0.5 eV on average, and was about as often too wide as too narrow.", "r²SCAN+U can choose the wrong magnetic order, or give one to a crystal that really has none."], "caution": "The crystal's structure or ground state is in some doubt; see the notes after the results.", "values": {"surface_energy_J_per_m2": 1.58, "ionisation_energy_eV": 4.62, "electron_affinity_eV": 2.48, "ionisation_energy_hse06_eV": 5.23, "electron_affinity_hse06_eV": 1.86, "gap_at_face_eV": 1.23, "filled_surface_states_above_valence_top_eV": 0.12, "empty_surface_states_below_conduction_bottom_eV": 0.79, "tensile_surface_stress_averaged_over_directions_N_per_m": 0.3, "outer_atoms_move_out_from_slab_middle_A": {"Cu": -0.18, "O": -0.05, "Cr": -0.16}, "moment_within_spheres_of_topmost_atoms_μB": {"Cr": 2.38}, "their_moment_within_spheres_in_the_crystal_μB": {"Cr": 2.44}}, "structure": {"cell": {"a": 2.972, "c": 11.398}, "sites": [["Cu", "2c", "1/3", "2/3", 0.25], ["Cr", "2a", 0, 0, 0], ["O", "4f", "1/3", "2/3", 0.0888]], "relaxed_in": "r²SCAN+U (U = 1 eV on Cr)", "starting_structure": "a measured one from the Crystallography Open Database", "slab": {"atoms": 96, "thickness_A": 17.8, "surface_cell": {"a": 5.16, "b": 11.4, "gamma": 90.0}}}, "ground_state": {"method": "r²SCAN+U", "program": "dft", "energy_above_hull_meV_per_atom": 0, "magnetic_order": "antiferromagnetic"}, "notes_on_the_results": {"notes": ["Another cut of this face gives 1.57 J/m².", "The remaining notes are on the crystal's structure and ground state.", "In its magnetic order, a distortion strains the crystal by up to 0.3% and shifts atoms by up to 0.02 Å, which is averaged out in the structure that is given."]}, "run_times": {"this_property": ["The learned potential PET-OMat, first guess at the structure, which DFT may not use (32 atoms): 9 s on 4 vCPUs (Intel Xeon).", "The learned potential PET-OMat, screening and relaxations of candidate slabs, 5 runs: from 10 s (at most 96 atoms) to 4.5 min (at most 177 atoms, 4 faces) on 16 vCPUs, summing to 12 min.", "r²SCAN+U relaxation in a fixed cell, 10 runs (spin-polarised, cell with vacuum): from 71 s (64 atoms, 8 k-points, 4 steps) to 7.8 min (224 atoms, 4 k-points, 4 steps) on 16 vCPUs (AMD EPYC), summing to 33 min.", "r²SCAN+U single point, 16 runs (spin-polarised): from 22 s (32 atoms, 40 k-points) to 13 min (224 atoms, 10 k-points, cell with vacuum) on 16 vCPUs, summing to 50 min.", "r²SCAN+U single point with band energies, 5 runs (spin-polarised, cell with vacuum): from 2.7 min (96 atoms, 8 k-points, bands at 18 k-points) to 21 min (224 atoms, 10 k-points, bands at 14 k-points) on 16 vCPUs (AMD EPYC), summing to 50 min.", "r²SCAN+U single point with band energies (32 atoms, 24 k-points, bands at 1 k-point, spin-polarised): 44 s on 4 vCPUs (AMD EPYC).", "HSE06 single point with band energies (32 atoms, 24 k-points, bands at 5 k-points, spin-polarised): 1.9 min on 16 vCPUs (AMD EPYC).", "HSE06 single point, 3 runs (64 atoms, 6 k-points, spin-polarised, cell with vacuum): 6.3 to 7.5 min each on 16 vCPUs (AMD EPYC), summing to 21 min.", "Together these used 45 vCPU-hours.", "These runs were for 5 cuts of its faces together."]}}